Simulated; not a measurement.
{"material": "amorphous Al₆₁Si₂₁La₁₈ oxynitride with 40% N", "family": "amorphous high-κ oxides", "design": {"base": "Al", "second": "Si", "second_percent": 21, "third": "La", "third_percent": 18, "fourth": null, "fourth_percent": 0, "nitrogen": 40}, "nominal_atomic_percent": {"Al": 26.1, "La": 7.7, "N": 22.89, "O": 34.33, "Si": 8.98}, "method": "One cell of this glass, which learned potentials quenched from the melt and DFT then relaxed. One cell's values scatter about the glass's. Springs kept the hot anions from pairing. So fast a quench leaves more disorder than a real glass has, and the composition may really crystallise or unmix. VASP then calculated the cells in r²SCAN+rVV10 at one k-point, without spin. A cell counts as relaxed if no force is over 0.15 eV/Å. A learned potential proposes how the ions follow a strain or a field, and directions in which it slides are pinned. That can leave one cell's modulus a fifth too high. The moduli are Voigt's averages, an upper bound. Neighbours are counted within 1.32 times the cation's usual distance to its three nearest anions, and their means are over the cations. The mean bond length averages each kind of bond's median. The formation energy is from the elements' crystals and molecules, whose runs had their own cutoff and k-meshes, with no correction. The electrons' responses are plain r²SCAN's. The spectrum is of independent electrons on a finer mesh, with the empty bands raised by HSE06's shift. Tauc's line is fitted where α is 30,000 to 200,000 per cm, and no gap is given where it ends well below the cells' lowest transitions. The index is at 633 nm, from ε∞ in a finite field, with that spectrum's dispersion.", "check_against_measurements": {"summary": "Against measurements on dense films and bulk glasses of oxides and oxynitrides, this method's mean error, and its root-mean-square error in a change, were: density 1% low and 5% (45 cases); Young's modulus 18% low and 21% (29 cases); index 1% high and 3% (34 cases); dielectric constant κ 3% low and 37% (76 cases); Tauc gap 13% low and 23% (31 cases, and 1 with no value). Over amorphous materials of all sorts, they were 1% high and 2% for 50 bond lengths, and 1% high and 13% for 53 coordination numbers. No formation energy or thermal conductivity was compared.", "properties": {"density": {"bar": "met", "least_change_taken_as_resolved": "12%"}, "Young's modulus": {"bar": "missed, with an error in a change of 21% (23% among films), against a bar of 11% and 64% for predicting no change", "least_change_taken_as_resolved": "26%"}, "refractive index": {"bar": "missed, with an error in a change of 4.1% among films, against a bar of 3.5% and 19% for predicting no change", "least_change_taken_as_resolved": "7%"}, "dielectric constant κ": {"bar": "missed, with an error in a change of 37% (45% among films), against a bar of 15% and 90% for predicting no change", "least_change_taken_as_resolved": "57%"}, "Tauc gap": {"bar": "missed, with an error in a change of 23%, against a bar of 9% and 39% for predicting no change", "least_change_taken_as_resolved": "26%"}, "mean bond length": {"bar": "missed, with an error in a change of 2.7% among films, against a bar of 2% and 22% for predicting no change", "least_change_taken_as_resolved": "4%"}, "mean coordination number": {"bar": "missed, with an error in a change of 13% (15% among films), against a bar of 10% and 69% for predicting no change", "least_change_taken_as_resolved": "17%"}}}, "atoms_in_the_cell": {"Al": 25, "La": 7, "N": 22, "O": 33, "Si": 9}, "density_g_per_cm3": 3.818, "youngs_modulus_gpa": 146.175, "mean_coordination": 4.634, "mean_bond_length_angstrom": 1.995, "formation_energy_ev_per_atom": -2.476, "static_dielectric_constant": 11.77, "refractive_index": 1.912, "tauc_gap_ev": 4.723, "bulk_modulus_gpa": 98.862, "shear_modulus_gpa": 58.303, "electronic_dielectric_constant": 3.562, "hse06_gap_between_levels_at_gamma_ev": 4.402, "failures": [], "structure_from_the_learned_potential": {"cubic_cell_side_angstrom": 10.605, "positions_angstrom": {"Al": [[0.464, 1.751, 9.126], [5.707, 6.067, 0.544], [4.633, 7.946, 8.9], [0.611, 4.008, 10.403], [7.01, 6.284, 8.122], [7.602, 4.309, 3.196], [3.128, 3.266, 5.338], [3.126, 6.161, 4.035], [3.053, 0.98, 1.962], [8.711, 2.481, 0.856], [0.924, 6.264, 5.641], [4.672, 1.628, 0.139], [8.297, 6.668, 5.461], [3.698, 5.903, 7.159], [8.375, 1.85, 8.374], [0.031, 3.141, 6.439], [8.578, 5.233, 0.245], [6.495, 3.58, 9.209], [9.832, 6.072, 8.137], [6.42, 7.001, 3.573], [2.802, 5.913, 0.7], [5.149, 7.757, 5.842], [2.528, 10.418, 9.258], [8.068, 7.934, 1.527], [3.383, 2.666, 8.376]], "La": [[0.529, 3.549, 3.018], [5.534, 0.445, 7.513], [3.947, 8.843, 1.359], [2.753, 10.519, 5.357], [9.639, 9.455, 7.928], [5.871, 1.497, 3.569], [0.496, 7.186, 2.101]], "N": [[3.28, 4.031, 7.023], [2.739, 6.674, 5.786], [6.936, 8.054, 5.146], [5.285, 6.843, 7.517], [10.009, 1.93, 7.671], [4.227, 2.362, 1.832], [9.151, 8.624, 2.953], [6.373, 7.246, 1.793], [10.008, 7.357, 5.478], [8.779, 4.072, 1.77], [0.433, 4.968, 7.026], [0.807, 9.568, 4.307], [7.738, 0.175, 8.698], [2.965, 8.712, 8.747], [6.865, 5.317, 9.835], [3.227, 0.455, 0.206], [2.578, 5.905, 8.705], [1.678, 3.229, 9.028], [7.912, 5.368, 6.745], [8.096, 9.555, 0.671], [1.406, 4.762, 1.196], [4.97, 2.633, 9.24]], "O": [[6.695, 0.325, 5.601], [4.146, 1.852, 5.254], [9.285, 3.44, 5.371], [1.151, 5.612, 3.976], [9.871, 4.961, 9.6], [9.129, 6.774, 0.813], [4.295, 4.967, 1.053], [4.425, 7.019, 10.403], [3.545, 4.282, 3.733], [0.397, 7.482, 8.448], [9.967, 0.456, 2.385], [4.875, 6.722, 4.354], [7.866, 1.373, 1.902], [10.389, 2.394, 0.111], [1.798, 7.327, 0.122], [3.114, 0.945, 7.904], [5.967, 0.48, 0.311], [7.232, 10.153, 3.338], [8.466, 7.307, 8.298], [0.78, 0.028, 9.167], [1.517, 9.448, 1.762], [4.513, 9.354, 6.152], [7.227, 2.908, 7.406], [7.799, 5.898, 3.915], [3.975, 10.473, 3.075], [5.899, 9.083, 9.362], [1.41, 2.785, 5.33], [7.885, 2.711, 9.893], [1.633, 1.239, 2.945], [6.012, 4.134, 2.538], [2.987, 6.857, 2.371], [8.978, 9.81, 5.441], [6.962, 3.455, 4.728]], "Si": [[1.835, 4.577, 7.942], [7.427, 9.671, 4.912], [4.434, 3.926, 2.307], [8.468, 10.383, 2.15], [0.78, 10.402, 2.823], [1.898, 7.431, 9.09], [9.938, 8.771, 4.501], [7.829, 3.802, 6.073], [6.993, 10.124, 10.113]]}}, "structure_relaxed_by_dft": {"cubic_cell_side_angstrom": 10.597, "positions_angstrom": {"Al": [[0.459, 1.745, 9.107], [5.71, 6.063, 0.545], [4.634, 7.929, 8.885], [0.613, 3.992, 10.403], [7.004, 6.275, 8.121], [7.607, 4.298, 3.203], [3.137, 3.271, 5.332], [3.129, 6.156, 4.026], [3.04, 0.973, 1.953], [8.706, 2.469, 0.863], [0.929, 6.268, 5.636], [4.658, 1.626, 0.135], [8.291, 6.664, 5.472], [3.689, 5.898, 7.146], [8.373, 1.843, 8.366], [0.033, 3.142, 6.416], [8.582, 5.233, 0.249], [6.498, 3.573, 9.202], [9.829, 6.054, 8.13], [6.423, 6.996, 3.569], [2.819, 5.911, 0.709], [5.131, 7.74, 5.837], [2.513, 10.413, 9.235], [8.074, 7.94, 1.515], [3.372, 2.673, 8.373]], "La": [[0.541, 3.527, 3.013], [5.521, 0.473, 7.514], [3.934, 8.852, 1.313], [2.775, 10.526, 5.335], [9.613, 9.416, 7.929], [5.877, 1.502, 3.563], [0.496, 7.172, 2.103]], "N": [[3.278, 4.033, 7.019], [2.742, 6.681, 5.775], [6.928, 8.042, 5.162], [5.282, 6.819, 7.507], [10.001, 1.942, 7.652], [4.208, 2.355, 1.83], [9.156, 8.65, 2.941], [6.385, 7.24, 1.786], [10.004, 7.358, 5.468], [8.784, 4.073, 1.771], [0.428, 4.969, 7.012], [0.795, 9.603, 4.339], [7.727, 0.166, 8.685], [2.969, 8.708, 8.766], [6.873, 5.314, 9.829], [3.199, 0.481, 0.187], [2.571, 5.906, 8.691], [1.665, 3.228, 9.016], [7.917, 5.357, 6.752], [8.096, 9.559, 0.668], [1.441, 4.735, 1.202], [4.965, 2.634, 9.229]], "O": [[6.678, 0.334, 5.604], [4.158, 1.86, 5.252], [9.283, 3.448, 5.35], [1.154, 5.612, 3.968], [9.876, 4.956, 9.599], [9.134, 6.777, 0.804], [4.312, 4.971, 1.071], [4.415, 6.991, 10.389], [3.55, 4.281, 3.735], [0.394, 7.475, 8.437], [9.945, 0.503, 2.415], [4.875, 6.718, 4.339], [7.834, 1.372, 1.902], [10.38, 2.375, 0.109], [1.79, 7.311, 0.13], [3.095, 0.953, 7.884], [5.935, 0.462, 0.298], [7.217, 10.135, 3.345], [8.461, 7.299, 8.285], [0.766, 0.016, 9.126], [1.489, 9.452, 1.77], [4.521, 9.342, 6.166], [7.222, 2.904, 7.409], [7.794, 5.887, 3.926], [3.97, 10.452, 3.06], [5.907, 9.044, 9.361], [1.418, 2.794, 5.316], [7.879, 2.697, 9.891], [1.64, 1.239, 2.958], [6.02, 4.084, 2.547], [2.992, 6.858, 2.368], [8.957, 9.806, 5.444], [6.954, 3.44, 4.736]], "Si": [[1.826, 4.579, 7.935], [7.402, 9.663, 4.923], [4.434, 3.913, 2.309], [8.459, 10.378, 2.16], [0.762, 10.411, 2.84], [1.897, 7.428, 9.09], [9.931, 8.779, 4.504], [7.829, 3.794, 6.073], [6.987, 10.112, 10.103]]}}, "run_times": ["melt and quench on the learned potential PET-MAD-S 1.6 (with VASP's single points, to correct its pressure), 6 runs (96 to 103 atoms): 6,223 to 7,053 s each on 4 vCPUs (AMD EPYC).", "r²SCAN+rVV10 relaxation in VASP, 6 runs (96 to 103 atoms): 309 to 1,131 s each on 16 vCPUs (AMD EPYC, Intel Xeon).", "r²SCAN response to a field in VASP, 4 runs (96 to 98 atoms): 1,545 to 2,170 s each on 16 vCPUs (AMD EPYC).", "r²SCAN+rVV10 force constants in VASP, 4 runs (96 to 98 atoms): 661 to 700 s each on 16 vCPUs (AMD EPYC, Intel Xeon).", "r²SCAN+rVV10 elastic constants in VASP, 6 runs (96 to 103 atoms): 813 to 1,314 s each on 16 vCPUs (AMD EPYC).", "HSE06 levels in VASP, 4 runs (96 to 98 atoms): 114 to 199 s each on 16 vCPUs (AMD EPYC, Intel Xeon).", "r²SCAN optical spectrum in VASP, 4 runs (96 to 98 atoms): 555 to 683 s each on 16 vCPUs (AMD EPYC)."]}